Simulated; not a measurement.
{"formula": "BaRu4B4", "space_group": "P4_2/n", "property": "Mössbauer parameters", "of": {"nucleus": "99Ru"}, "method": {"name": "r²SCAN", "program": "dft", "known_error": "In our tests its isomer shifts missed 11 measured ones by 0.06 mm/s on average, of a range of 1.9."}, "notes": ["The parameters are for atoms at rest. Velocities are for the γ ray of 89.4 keV. The coupling is eQVzz, for the excited level's tabulated quadrupole moment Q of +231 mb (Stone, IAEA, INDC(NDS)-0833, 2021).", "The isomer shift is against Ru metal, from the density at the nucleus by a straight line that is fitted to the measured shifts of 11 sites. Four of those are complex ions, which we calculated in salts of our own choice. We haven't compared this nucleus's calculated couplings with measured ones."], "values": {"sites": {"Ru": {"isomer_shift_mm_per_s": -0.16, "quadrupole_coupling_mm_per_s": 0.62, "Vzz_1e21_V_per_m2": 7.94, "asymmetry": 0.8, "Vzz_axis": "at right angles to c"}}}, "structure": {"origin_choice": 2, "cell": {"a": 7.696, "c": 3.973}, "sites": [["Ba", "2a", 0.25, 0.25, 0.25], ["Ru", "8g", 0.1058, 0.644, 0.1424], ["B", "8g", 0.0387, 0.9169, 0.1428]], "relaxed_in": "r²SCAN", "starting_structure": "a calculated one from the Alexandria database"}, "ground_state": {"method": "r²SCAN", "program": "dft", "energy_above_hull_meV_per_atom": 74, "magnetic_order": "none"}, "notes_on_the_results": {"notes": ["By Löwdin's projections, Ru's d orbitals hold 7.16 electrons, and dxy + dx²−y² − (dxz + dyz)/2 − dz² is −0.13, with z along the axis of Vzz. These counts move charge from anions to cations, so they compare only between sites with like neighbours, and to about 0.03 electron. A positive imbalance makes Vzz more positive, but uneven p orbitals, which aren't counted, often outweigh it."]}, "run_times": {"this_property": ["r²SCAN single point with electric field gradients, 2 runs (18 atoms): 6 s (400 k-points) and 10 s (784 k-points) on 16 vCPUs (AMD EPYC).", "r²SCAN single point (18 atoms, 400 k-points): 8 s on 16 vCPUs (AMD EPYC).", "Together these used 6.4 vCPU-minutes."]}}